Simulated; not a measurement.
{"formula": "LaCu3O4", "space_group": "Pm-3n", "property": "relaxed structure and formation energy", "method": {"name": "r²SCAN", "program": "dft", "known_error": "On oxides and halides in our tests, it missed measured formation enthalpies by 0.07 eV per atom and volumes by 1% on average. Its competing phases and elements may have used any of our builds. Put on one zero, their energies agreed within 0.13 meV per atom in nine of ten, but about one magnetic run in fifty ended in another state."}, "notes": ["A learned potential took the relaxation's first steps, and DFT finished it. No distortion of lower symmetry was looked for, except any that an order of spins or orbitals brings, so the crystal may be unstable against one.", "The hull is built from a list of measured and predicted phases of these elements, in the same method. Most of those were relaxed by a learned potential and then loosely by DFT, which in a few left the potential's cell as it was.", "In our tests the cohesive energies of 22 transition metals missed by 0.4 eV per atom on average, and a compound carries its elements' errors in proportion.", "The states at the Fermi level are averaged over about 0.1 eV.", "The formation energy is relative to double hcp La, fcc Cu and O₂ molecules.", "Our list of phases has no other structure of this formula, so none was compared.", "r²SCAN binds monovalent Cu in oxides too weakly against divalent Cu and the metal, by about 0.1 eV for each Cu atom in our test against measurement. So it makes Cu₂O unstable against CuO and Cu, though the real one is stable.", "Without a U, r²SCAN can turn an insulating oxide or halide with moments into a metal.", "r²SCAN can give a metal moments that are too large, or that the real one lacks, and can choose the wrong order."], "caution": "Some of these results are doubtful; see the notes after them.", "values": {"formation_energy_eV_per_atom": -1.578, "energy_above_hull_meV_per_atom": 65, "cohesive_energy_eV_per_atom": 4.95, "band_gap_eV": 0.0, "states_at_fermi_level_per_eV_per_atom": 0.34, "unenhanced_sommerfeld_coefficient_mJ_per_K2_per_mol_of_atoms": 0.8, "density_g_per_cm3": 6.89, "volume_Å3_per_atom": 11.86, "magnetic_order": "antiferromagnetic", "kind_of_order_is_decided_in_this_method": true, "net_moment_μB_per_formula_unit": 0.0, "dimensions_of_bonding": 3, "is_polar": false, "nearest_neighbours_Å": {"Cu–O": 2.03, "La–O": 2.49}, "neighbours": {"La": "8 O at 2.49 Å [LaO₈ cube]", "Cu": "4 O at 2.03 Å and 2 Cu at 2.87 Å [CuO₄ square]", "O": "3 Cu at 2.03 Å and 2 La at 2.49 Å"}, "shortest_distances_of_other_pairs_Å": {"La–Cu": 3.21}, "lowest_mixture_of_other_formulas": [{"formula": "CuO", "space_group": "C2/c", "share_of_atoms": 0.5, "formation_energy_eV_per_atom": -0.771, "structure_is_from": "the Materials Project"}, {"formula": "La2CuO4", "space_group": "I4/mmm", "share_of_atoms": 0.438, "formation_energy_eV_per_atom": -2.874, "structure_is_from": "the Materials Project"}, {"formula": "Cu", "share_of_atoms": 0.062}], "energy_above_that_mixture_meV_per_atom": 65}, "structure": {"cell": {"a": 5.747}, "sites": [["La", "2a", 0, 0, 0], ["Cu", "6c", 0.25, 0, 0.5], ["O", "8e", 0.25, 0.25, 0.25]], "relaxed_in": "r²SCAN", "before_relaxation": {"source": "a calculated one from the Alexandria database", "space_group": "Pm-3n", "cell": {"a": 5.783}, "sites": [["La", "2a", 0, 0, 0], ["Cu", "6c", 0.25, 0, 0.5], ["O", "8e", 0.25, 0.25, 0.25]]}}, "notes_on_the_results": {"notes": ["Through its 8 O, La shares edges with 12 Cu, and corners with 8 La. Through its 4 O, Cu shares edges with 4 La, and corners with 8 Cu (Cu–O–Cu 120°).", "The relaxed crystal is itself among the listed phases, one from Alexandria.", "In its magnetic order, a distortion shifts atoms by up to 0.01 Å, which is averaged out in the structure that is given."]}, "run_times": {"relaxation_and_ground_state": ["The learned potential PET-MAD, first guess at the structure, which DFT may not use (16 atoms): 12 s on 4 vCPUs (AMD EPYC).", "r²SCAN single point, 8 runs (16 atoms): from 9 s (54 k-points, spin-polarised) to 39 s (128 k-points, spin-polarised, light settings) on 4 vCPUs (AMD EPYC), summing to 3.0 min.", "r²SCAN single point, 8 runs (spin-polarised): from 11 s (16 atoms, 500 k-points) to 71 s (32 atoms, 250 k-points) on 16 vCPUs (AMD EPYC), summing to 3.0 min.", "r²SCAN relaxation, 2 runs (spin-polarised, 4 steps): 12 s (16 atoms, 256 k-points) and 53 s (32 atoms, 175 k-points) on 16 vCPUs (AMD EPYC).", "r²SCAN single point with band energies (32 atoms, 250 k-points, bands at 69 k-points, spin-polarised): 1.9 min on 16 vCPUs (AMD EPYC).", "Together these used 1.8 vCPU-hours."]}}